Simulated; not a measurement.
{"formula": "MnZrCl6", "space_group": "R-3", "property": "band gap", "method": {"name": "HSE06, without phonons or spin–orbit coupling", "program": "dft", "known_error": "We have no test on such magnets, and in our tests on 44 magnetic insulators of 3d metals HSE06 missed the measured gap by 0.7 eV on average."}, "notes": ["Whether the gap is direct is judged in the zone of the magnetic cell, which is twice as large as the crystal's primitive cell and folds its bands.", "Excitations within a partly filled d shell can absorb light far below this gap.", "The remaining notes are on the crystal's structure and ground state.", "r²SCAN+U+rVV10 can choose the wrong magnetic order, or give one to a crystal that really has none."], "values": {"band_gap_eV": 3.99, "gap_type": "direct", "least_direct_gap_eV": 3.99, "sizes_of_the_largest_moments_within_atomic_spheres_μB": {"Mn": 4.5}}, "structure": {"cell": {"a": 6.213, "c": 17.171}, "sites": [["Mn", "3a", 0, 0, 0], ["Zr", "3b", 0, 0, 0.5], ["Cl", "18f", 0.0061, 0.3414, 0.2493]], "relaxed_in": "r²SCAN+U+rVV10 (U = 1.7 eV on Mn)", "starting_structure": "a calculated one from the Alexandria database"}, "ground_state": {"method": "r²SCAN+U+rVV10", "program": "dft", "energy_above_hull_meV_per_atom": 23, "band_gap_eV": 3.16, "magnetic_order": "antiferromagnetic"}, "notes_on_the_results": {"notes": ["The remaining notes are on the crystal's structure and ground state.", "The crystal lies 23 meV per atom above another structure of this formula, one from our own calculations in space group R3."]}, "run_times": {"this_property": ["HSE06 single point with band energies (16 atoms, 16 k-points, bands at 3 k-points, spin-polarised): 18 s on 16 vCPUs (AMD EPYC)."]}}